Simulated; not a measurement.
{"material": "amorphous Si₈₃Ca₁₇ oxide", "family": "silicate glasses and oxynitrides", "design": {"base": "Si", "second": "Ca", "second_percent": 17, "third": null, "third_percent": 0, "fourth": null, "fourth_percent": 0, "nitrogen": 0}, "nominal_atomic_percent": {"Ca": 6.01, "O": 64.66, "Si": 29.33}, "method": "One cell of this glass, which learned potentials quenched from the melt and DFT then relaxed. One cell's values scatter about the glass's. Springs kept the hot anions from pairing. So fast a quench leaves more disorder than a real glass has, and the composition may really crystallise or unmix. VASP then calculated the cells in r²SCAN+rVV10 at one k-point, without spin. A cell counts as relaxed if no force is over 0.15 eV/Å. A learned potential proposes how the ions follow a strain or a field, and directions in which it slides are pinned. That can leave one cell's modulus a fifth too high. The moduli are Voigt's averages, an upper bound. Neighbours are counted within 1.32 times the cation's usual distance to its three nearest anions, and their means are over the cations. The mean bond length averages each kind of bond's median. The formation energy is from the elements' crystals and molecules, whose runs had their own cutoff and k-meshes, with no correction. The electrons' responses are plain r²SCAN's. The spectrum is of independent electrons on a finer mesh, with the empty bands raised by HSE06's shift. Tauc's line is fitted where α is 30,000 to 200,000 per cm, and no gap is given where it ends well below the cells' lowest transitions. The index is at 633 nm, from ε∞ in a finite field, with that spectrum's dispersion.", "check_against_measurements": {"summary": "Against measurements on dense films and bulk glasses of oxides and oxynitrides, this method's mean error, and its root-mean-square error in a change, were: density 1% low and 5% (45 cases); Young's modulus 18% low and 21% (29 cases); index 1% high and 3% (34 cases); dielectric constant κ 3% low and 37% (76 cases); Tauc gap 13% low and 23% (31 cases, and 1 with no value). Over amorphous materials of all sorts, they were 1% high and 2% for 50 bond lengths, and 1% high and 13% for 53 coordination numbers. No formation energy or thermal conductivity was compared.", "properties": {"density": {"bar": "met", "least_change_taken_as_resolved": "12%"}, "Young's modulus": {"bar": "missed, with an error in a change of 21% (23% among films), against a bar of 11% and 64% for predicting no change", "least_change_taken_as_resolved": "26%"}, "refractive index": {"bar": "missed, with an error in a change of 4.1% among films, against a bar of 3.5% and 19% for predicting no change", "least_change_taken_as_resolved": "7%"}, "dielectric constant κ": {"bar": "missed, with an error in a change of 37% (45% among films), against a bar of 15% and 90% for predicting no change", "least_change_taken_as_resolved": "57%"}, "Tauc gap": {"bar": "missed, with an error in a change of 23%, against a bar of 9% and 39% for predicting no change", "least_change_taken_as_resolved": "26%"}, "mean bond length": {"bar": "missed, with an error in a change of 2.7% among films, against a bar of 2% and 22% for predicting no change", "least_change_taken_as_resolved": "4%"}, "mean coordination number": {"bar": "missed, with an error in a change of 13% (15% among films), against a bar of 10% and 69% for predicting no change", "least_change_taken_as_resolved": "17%"}}}, "atoms_in_the_cell": {"Ca": 6, "O": 64, "Si": 29}, "density_g_per_cm3": 2.42, "youngs_modulus_gpa": 61.631, "mean_coordination": 4.229, "mean_bond_length_angstrom": 1.786, "formation_energy_ev_per_atom": -3.027, "static_dielectric_constant": 5.726, "refractive_index": 1.521, "tauc_gap_ev": 6.795, "bulk_modulus_gpa": 34.247, "shear_modulus_gpa": 25.678, "electronic_dielectric_constant": 2.284, "hse06_gap_between_levels_at_gamma_ev": 5.651, "failures": [], "structure_from_the_learned_potential": {"cubic_cell_side_angstrom": 11.3, "positions_angstrom": {"Ca": [[11.209, 4.511, 3.961], [3.678, 0.439, 8.932], [6.362, 0.242, 7.113], [2.226, 2.147, 6.134], [9.229, 8.444, 7.577], [3.126, 6.478, 5.748]], "O": [[7.558, 10.904, 10.276], [6.616, 4.339, 7.984], [0.795, 7.213, 6.811], [7.948, 8.76, 0.954], [6.344, 3.639, 10.427], [1.367, 4.044, 10.75], [0.69, 0.122, 1.483], [1.604, 8.253, 4.637], [2.587, 1.676, 10.341], [8.743, 5.897, 7.832], [0.495, 10.465, 9.604], [3.898, 3.545, 3.435], [0.04, 2.154, 9.584], [11.217, 5.534, 8.491], [6.592, 3.169, 4.129], [5.772, 3.575, 1.677], [8.136, 4.304, 0.931], [8.581, 9.787, 3.851], [2.263, 9.364, 6.688], [0.233, 2.419, 4.884], [7.312, 8.396, 9.757], [10.55, 8.65, 5.306], [0.471, 8.955, 0.466], [2.512, 6.018, 8.287], [6.513, 11.076, 5.005], [5.558, 5.548, 3.518], [4.072, 0.081, 6.677], [10.52, 11.228, 4.975], [9.804, 3.349, 7.799], [5.678, 7.467, 1.658], [7.93, 4.602, 5.775], [3.411, 4.337, 6.488], [6.459, 6.685, 6.694], [8.848, 2.102, 5.122], [8.876, 6.643, 11.212], [6.588, 8.374, 4.656], [10.959, 9.53, 2.897], [5.593, 9.535, 0.091], [8.702, 1.814, 9.649], [3.548, 5.725, 1.951], [5.454, 1.964, 8.465], [4.682, 8.642, 6.427], [9.148, 4.178, 3.561], [5.409, 10.268, 8.87], [2.239, 9.362, 2.279], [10.717, 5.085, 0.996], [11.077, 2.529, 0.911], [1.514, 3.993, 2.127], [3.885, 7.647, 3.623], [3.485, 10.077, 4.488], [1.957, 3.346, 8.311], [11.244, 9.637, 7.299], [7.372, 1.755, 0.612], [9.467, 4.47, 10.04], [7.307, 9.201, 7.041], [2.045, 5.319, 4.188], [10.194, 0.598, 7.909], [9.795, 8.758, 10.04], [6.275, 9.912, 2.611], [0.864, 7.806, 9.44], [10.037, 1.298, 2.905], [4.286, 4.311, 9.094], [1.548, 0.615, 7.615], [9.603, 0.399, 0.438]], "Si": [[6.968, 9.897, 4.094], [9.285, 5.126, 0.199], [10.113, 9.817, 4.246], [0.557, 3.919, 0.82], [1.037, 6.665, 8.324], [0.311, 11.046, 8.058], [6.364, 8.923, 1.372], [0.767, 9.837, 1.784], [10.008, 1.996, 8.718], [1.557, 2.701, 9.79], [8.29, 0.878, 10.912], [4.724, 6.64, 2.637], [7.348, 5.372, 7.034], [2.776, 4.655, 2.935], [10.255, 1.488, 4.52], [8.149, 3.508, 4.58], [6.904, 3.309, 0.576], [5.494, 3.915, 3.226], [6.387, 9.788, 9.988], [0.807, 8.721, 6.104], [6.285, 8.268, 6.243], [3.102, 4.486, 8.038], [2.784, 8.863, 3.703], [5.669, 3.451, 8.974], [0.119, 9.026, 10.214], [8.491, 8.149, 10.862], [10.673, 1.078, 1.453], [9.791, 4.81, 8.512], [3.679, 9.954, 6.117]]}}, "structure_relaxed_by_dft": {"cubic_cell_side_angstrom": 11.258, "positions_angstrom": {"Ca": [[11.255, 4.54, 4.043], [3.64, 0.399, 8.985], [6.37, 0.232, 7.21], [2.29, 2.038, 6.157], [9.26, 8.315, 7.488], [3.211, 6.481, 5.747]], "O": [[7.601, 10.785, 10.035], [6.568, 4.212, 7.83], [0.848, 7.191, 6.757], [7.935, 8.841, 0.983], [6.422, 3.719, 10.335], [1.365, 4.058, 10.697], [0.662, 0.098, 1.395], [1.625, 8.271, 4.604], [2.528, 1.654, 10.351], [8.635, 5.889, 7.776], [0.28, 10.385, 9.614], [3.927, 3.597, 3.392], [11.255, 2.196, 9.53], [11.143, 5.524, 8.362], [6.638, 3.186, 4.008], [5.736, 3.57, 1.585], [8.228, 3.977, 0.94], [8.558, 9.809, 3.863], [2.272, 9.364, 6.669], [0.295, 2.411, 4.881], [7.154, 8.244, 9.841], [10.518, 8.605, 5.287], [0.442, 8.846, 0.487], [2.509, 5.974, 8.267], [6.485, 10.989, 5.129], [5.615, 5.576, 3.41], [4.039, 0.15, 6.691], [10.533, 11.195, 4.975], [9.706, 3.365, 7.745], [5.659, 7.55, 1.604], [7.907, 4.645, 5.672], [3.437, 4.312, 6.456], [6.308, 6.608, 6.648], [8.854, 2.121, 5.083], [8.578, 6.515, 0.182], [6.614, 8.334, 4.673], [10.931, 9.499, 2.894], [5.605, 9.703, 0.14], [8.628, 1.836, 9.584], [3.556, 5.774, 1.902], [5.429, 1.903, 8.548], [4.673, 8.65, 6.402], [9.225, 4.188, 3.527], [5.329, 10.14, 8.83], [2.255, 9.362, 2.251], [10.677, 5.095, 0.981], [11.067, 2.533, 0.903], [1.528, 4.031, 2.127], [3.925, 7.671, 3.608], [3.493, 10.104, 4.476], [1.972, 3.305, 8.275], [11.208, 9.586, 7.276], [7.135, 1.595, 0.462], [9.403, 4.572, 9.995], [7.313, 9.069, 7.108], [2.109, 5.387, 4.166], [10.123, 0.618, 7.84], [9.7, 8.475, 10.048], [6.233, 9.951, 2.68], [0.86, 7.766, 9.39], [10.035, 1.279, 2.891], [4.292, 4.291, 9.067], [1.526, 0.583, 7.693], [9.504, 0.439, 0.421]], "Si": [[6.955, 9.875, 4.143], [9.208, 5.043, 0.266], [10.094, 9.793, 4.243], [0.566, 3.937, 0.823], [1.04, 6.63, 8.27], [0.251, 10.988, 8.066], [6.349, 9.02, 1.401], [0.765, 9.789, 1.761], [9.935, 2.013, 8.655], [1.531, 2.692, 9.761], [8.207, 0.822, 10.784], [4.742, 6.682, 2.582], [7.267, 5.33, 6.95], [2.803, 4.703, 2.903], [10.267, 1.495, 4.5], [8.179, 3.527, 4.507], [6.868, 3.2, 0.515], [5.518, 3.94, 3.136], [6.345, 9.709, 9.94], [0.832, 8.706, 6.069], [6.262, 8.221, 6.254], [3.11, 4.451, 8.006], [2.812, 8.879, 3.68], [5.668, 3.424, 8.94], [0.033, 8.907, 10.205], [8.362, 8.01, 10.915], [10.622, 1.082, 1.412], [9.706, 4.824, 8.458], [3.684, 9.972, 6.107]]}}, "run_times": ["melt and quench on the learned potential PET-MAD-S 1.6 (with VASP's single points, to correct its pressure), 6 runs (99 atoms): 3,987 to 6,959 s each on 4 vCPUs (AMD EPYC, Intel Xeon).", "r²SCAN+rVV10 relaxation in VASP, 6 runs (99 atoms): 651 to 2,117 s each on 16 vCPUs (AMD EPYC).", "r²SCAN response to a field in VASP, 4 runs (99 atoms): 923 to 2,072 s each on 16 vCPUs (AMD EPYC, Intel Xeon).", "r²SCAN+rVV10 force constants in VASP, 4 runs (99 atoms): 530 to 941 s each on 16 vCPUs (AMD EPYC).", "r²SCAN+rVV10 elastic constants in VASP, 6 runs (99 atoms): 702 to 1,274 s each on 16 vCPUs (AMD EPYC, Intel Xeon).", "HSE06 levels in VASP, 4 runs (99 atoms): 124 to 214 s each on 16 vCPUs (AMD EPYC).", "r²SCAN optical spectrum in VASP, 4 runs (99 atoms): 613 to 824 s each on 16 vCPUs (AMD EPYC).", "r²SCAN response to a field in VASP (again, by damped steps, as the Born charges had missed their sum rule) (99 atoms): 1,522 s on 16 vCPUs (AMD EPYC)."]}